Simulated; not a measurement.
{"formula": "Sr2Cu5F14", "space_group": "C2/c", "property": "altermagnetism and spin splitting", "method": {"name": "r²SCAN+U (U = 3 eV on Cu)", "program": "dft", "known_error": "Its classing of a given order agreed with a second analysis for all 137 antiferromagnets in our tests, so it is as sure as the calculated order and structure."}, "notes": ["These values belong to the calculated collinear order, which may well not be the real one, and another order would have others.", "The remaining notes are on the crystal's structure and ground state.", "In our tests on five chlorides and bromides, the gap in r²SCAN with a U was up to 1.5 eV too narrow. We have tested no fluoride, whose gap may be several eV too narrow.", "r²SCAN+U can choose the wrong magnetic order, or give one to a crystal that really has none."], "structure": {"cell": {"a": 17.727, "b": 6.464, "c": 10.241, "beta": 118.21}, "sites": [["Sr", "8f", 0.1707, 0.1153, 0.1388], ["Cu", "4e", 0, 0.1396, 0.25], ["Cu", "8f", 0.0394, 0.3535, 0.6424], ["Cu", "8f", 0.1749, 0.3853, 0.4929], ["F", "8f", 0.0396, 0.351, 0.1353], ["F", "8f", 0.0443, 0.0614, 0.6466], ["F", "8f", 0.0778, 0.3533, 0.895], ["F", "8f", 0.1101, 0.135, 0.4125], ["F", "8f", 0.1501, 0.345, 0.655], ["F", "8f", 0.221, 0.3615, 0.3596], ["F", "8f", 0.2472, 0.0905, 0.8903]], "relaxed_in": "r²SCAN+U (U = 3 eV on Cu)", "starting_structure": "a calculated one from the Open Quantum Materials Database"}, "values": {"is_altermagnet": false, "largest_spin_moment_within_a_sphere_μB": 0.8, "best_other_order_less_best_altermagnet_meV_per_magnetic_atom": -2.0}, "ground_state": {"method": "r²SCAN+U", "program": "dft", "energy_above_hull_meV_per_atom": 18, "magnetic_order": "antiferromagnetic"}, "notes_on_the_results": {"notes": ["In the calculated order, spins are opposed in all of the Cu3–Cu3 pairs at 3.13 Å and in all of the Cu2–Cu2 pairs at 3.19 Å. An element's sites are numbered as they come in the structure. The real crystal's pattern can be another.", "It isn't an altermagnet, since an inversion takes one spin's atoms to the other's, which makes the two spins' bands the same at every k-point. Of the orders that were searched, the best altermagnet lies 2 meV per Cu higher. That compares the best order of each sort on the structure and k-points of the search's rougher runs, and so leaves out what each gains by relaxing."]}}